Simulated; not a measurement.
{"formula": "MgInAlF6", "space_group": "P312", "property": "lattice thermal conductivity", "of": {"temperature_K": 300}, "method": {"name": "the phonons' Boltzmann equation with three-phonon, four-phonon and isotope scattering, and wave-like tunnelling between branches, on forces from r²SCAN", "program": "The DFT code, phono3py 4.13 and FourPhonon 1.3, with our own scripts for the force constants", "known_error": "In our test of r²SCAN near 300 K on 7 crystals with such strongly damped phonons, it was typically a factor of 1.4 from the measured value, and mostly too low."}, "notes": ["The crystal is taken as perfectly ordered, and any mixing of its elements on one kind of site, as in a solid solution, would usually lower the conductivity, and greatly if their masses differ widely.", "The conductivity is a mean over directions, for the perfect lattice as it is at 0 K, whether or not that survives to this temperature.", "The force constants were fitted to the forces in 158 randomly displaced supercells, with Born charges found by perturbation theory with r²SCAN.", "The strongest bonds set the cubic forces' share, which says little of a loosely held atom.", "The carriers' medians are weighted by the heat that each mode carries, and that of the free path needn't be the product of the other two. These medians follow whichever modes still carry the heat, so more scattering can raise them.", "The carriers' speed along a direction is only its part that way, and the figures that name no direction are of the mean.", "Branches are counted from the lowest at each wavevector.", "The phonons' mesh has 1,089 wavevectors, and a listed mode's share of the heat is that of all its equivalent wavevectors together. The modes nearest Γ also stand for the longer waves that the mesh misses, so their shares, and those of the lowest frequencies, depend on the mesh. The four-phonon rates are sampled at random, so the lifetime and share of a mode that is scattered mostly that way can be far off.", "Tunnelling between branches is in the conductivity, and is left out of the shares of the heat and of the medians.", "Wavevectors q are in the reciprocal axes of the conventional cell.", "The remaining notes are on the crystal's structure and ground state.", "The gap of a halide in r²SCAN is typically 25 to 35% too narrow, by our tests."], "caution": "Some of these results are doubtful; see the notes after them.", "values": {"conductivity_W_per_m_K": 1.4, "conductivity_by_axis_W_per_m_K": {"a": 1.9, "b": 1.9, "c": 0.44}, "isotopically_pure_conductivity_W_per_m_K": 1.4, "conductivity_in_100_nm_grains_W_per_m_K": 1.4, "conductivity_by_axis_within_one_100_nm_grain_W_per_m_K": {"a": 1.8, "b": 1.8, "c": 0.42}, "frequency_below_which_heat_is_carried_in_100_nm_grains_cm-1": {"50%": 145, "90%": 339}, "percent_of_heat_by_the_lowest_three_branches_in_100_nm_grains": 15, "lattice_thermal_diffusivity_mm2_per_s": 0.62, "isochoric_heat_capacity_MJ_per_m3_K": 2.23, "heat_carriers": {"median_free_path_nm": 2.2, "median_speed_km_per_s": 2.0, "median_lifetime_ps": 1.1, "percent_of_heat_capacity_that_carries_half_the_heat": 7.3}, "heat_carriers_along_the_best_direction": {"median_speed_km_per_s": 1.8, "median_lifetime_ps": 1.1, "percent_of_heat_capacity_that_carries_half_the_heat": 4.4}, "heat_carriers_along_the_worst_direction": {"median_speed_km_per_s": 1.1, "median_lifetime_ps": 1.4, "percent_of_heat_capacity_that_carries_half_the_heat": 1.0}, "frequency_below_which_heat_is_carried_cm-1": {"50%": 142, "90%": 337}, "percent_of_heat_by_frequency_cm-1": {"0 to 50": 15, "50 to 100": 17, "100 to 150": 21, "150 to 200": 17, "200 to 250": 4, "250 to 300": 10, "300 to 350": 8, "350 to 400": 2, "400 to 450": 1, "over 450": 5}, "percent_of_heat_by_branch": {"1": 5, "2": 7, "3": 4, "4": 7, "5": 6, "6": 16, "7 to 27": 54}, "modes_that_carry_the_most_heat": [{"branch": 1, "at": "q = (1/11, 0, 1/9)", "equivalent_wavevectors": 12, "frequency_cm-1": 20, "speed_km_per_s": 2.1, "lifetime_ps": 8.7, "percent_of_heat": 1.9}, {"branch": 2, "at": "q = (1/11, 0, 0)", "equivalent_wavevectors": 6, "frequency_cm-1": 17, "speed_km_per_s": 2.3, "lifetime_ps": 10.0, "percent_of_heat": 1.6}, {"branch": 2, "at": "q = (1/11, 0, 1/9)", "equivalent_wavevectors": 12, "frequency_cm-1": 21, "speed_km_per_s": 2.1, "lifetime_ps": 7.0, "percent_of_heat": 1.4}, {"branch": 3, "at": "q = (1/11, 0, 0)", "equivalent_wavevectors": 6, "frequency_cm-1": 33, "speed_km_per_s": 4.3, "lifetime_ps": 2.2, "percent_of_heat": 1.2}, {"branch": 6, "at": "q = (3/11, 0, 4/9)", "equivalent_wavevectors": 12, "frequency_cm-1": 119, "speed_km_per_s": 4.5, "lifetime_ps": 1.4, "percent_of_heat": 1.0}, {"branch": 4, "at": "q = (1/11, 0, 4/9)", "equivalent_wavevectors": 12, "frequency_cm-1": 56, "speed_km_per_s": 3.5, "lifetime_ps": 2.1, "percent_of_heat": 0.9}, {"branch": 6, "at": "q = (3/11, 0, 1/3)", "equivalent_wavevectors": 12, "frequency_cm-1": 120, "speed_km_per_s": 4.4, "lifetime_ps": 1.3, "percent_of_heat": 0.8}, {"branch": 6, "at": "q = (2/11, 1/11, 1/3)", "equivalent_wavevectors": 12, "frequency_cm-1": 106, "speed_km_per_s": 4.2, "lifetime_ps": 1.3, "percent_of_heat": 0.8}], "heat_capacity_weighted_anharmonic_linewidth_percent_of_frequency": 5.5, "that_linewidth_without_four_phonon_scattering_percent": 2.9, "cubic_forces_at_classical_thermal_displacements_percent_of_harmonic": 17, "four_phonon_percent_of_heat_carrying_phonons_scattering": 27, "tunnelling_percent_of_conductivity": 23}, "structure": {"cell": {"a": 5.108, "c": 6.015}, "sites": [["Mg", "1a", 0, 0, 0], ["In", "1d", "1/3", "2/3", 0.5], ["Al", "1e", "2/3", "1/3", 0], ["F", "6l", 0.3584, 0.0568, 0.8297]], "relaxed_in": "r²SCAN", "starting_structure": "a calculated one from the Alexandria database"}, "ground_state": {"method": "r²SCAN", "program": "dft", "energy_above_hull_meV_per_atom": 49, "magnetic_order": "none"}, "notes_on_the_results": {"notes": ["The conductivity would be 43% higher without four-phonon scattering, and unchanged in the relaxation-time approximation.", "Our own correction for the longest sound waves, which phono3py's mesh samples poorly, gives 2% of the conductivity.", "The grains' walls are taken to scatter every phonon. The conductivity in grains includes 0.31 W/(m K) of tunnelling, which was calculated again with the walls' scattering added to the modes' widths. The values by axis within one grain include tunnelling.", "Tunnelling isn't calculated again for the mean values without four-phonon scattering and with one isotope of each element, but is held at 0.31 W/(m K).", "By the fitted force constants, the lowest optical mode at Γ is 50 cm⁻¹, moving the atoms mostly along c, with 58% of its kinetic energy on In and 36% on F; and the lowest mode of the waves that double the cell, at M, is 31 cm⁻¹, moving the atoms mostly along c, with 88% of its kinetic energy on In. Under 40 cm⁻¹ the fit can be off by tens of cm⁻¹, and can hide a weak instability. A mode can be low because its atoms are heavy, so these shares needn't show which atom is held most loosely.", "At 300 K its phonons are strongly damped. Heat then also shifts their frequencies, which is left out, and can change the value by a third or more.", "A separate calculation of its harmonic spectrum, by frozen waves, found no imaginary mode at its own wavevectors."]}, "run_times": {"this_property": ["Drawing of randomly displaced supercells: 1 s on 4 vCPUs (Intel Xeon).", "r²SCAN single point, 160 runs: from 8 s (27 atoms, 6 k-points) to 24 s (45 atoms, 2×2×2 k-mesh) on 4 vCPUs (AMD EPYC), summing to 39 min.", "r²SCAN single point, 2 runs (45 atoms, 12 k-points): 10 s each on 16 vCPUs (AMD EPYC).", "r²SCAN DFPT permittivity and Born charges with their ground state (9 atoms, 81 k-points, further k-points of its own for the field's response): 19 s on 4 vCPUs (AMD EPYC).", "phono3py and FourPhonon, phonon Boltzmann transport with three-phonon scattering and randomly sampled four-phonon processes, after a fit of force constants to given forces (9 atoms, 1,089 three-phonon q-points): 4.3 min on 16 vCPUs (AMD EPYC).", "Together these used 3.9 vCPU-hours."]}}